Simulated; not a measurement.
{"formula": "PbVO3", "space_group": "P4mm", "property": "orbital make-up of the electronic states", "method": {"name": "r²SCAN+U (U = 1 eV on V), with Löwdin's projections of the states", "program": "our DFT code", "known_error": "In our tests on eleven compounds of Cr to Ni, VASP's U, which acts on other orbitals than our DFT code's, gave the d states 1 to 9 points more of the valence edge, in one made the lowest empty state another band's, and moved the d states' centre up by up to 0.4 eV and the anion's p down by up to 0.6 in the five where those were compared, while another choice of orbitals often changes a share by 10 to 60% of itself."}, "notes": ["Our DFT code projects the states on free atoms' orbitals, made orthogonal by Löwdin's method, and our own script averages over energy, so counts and shares are approximate.", "A shell's centre is the mean energy of the middle 80% of its filled states, over all its element's atoms, and its marks are the means around their 10% and 90% points. Its count includes its share of the bonds, so a formally empty shell has one too.", "What a shell has below the lowest energy that is counted, as in the 2s bands of N, O and F, is left out, so its count can be short.", "Energies are from the valence-band top, and states are counted down to −12 eV, or −17 for Pb 6s. A shell may have gaps between its marks, so its centre is a mean and needn't be a level. Weight in a distant band can pull a mark far out, and the centre too.", "The U lowers the filled states of the shell that it acts on and raises the empty ones, so these figures depend on its size.", "The shares of the highest filled and the lowest empty state are means over any states that are degenerate with them. Those within 0.3 eV can differ, since a flatter band nearby can outweigh that state.", "The rest of the states lies in shells that aren't named, such as most elements' outer s, or in no orbital, as between the atoms. Most metals' empty p shells aren't projected on, so their neighbours' counts and shares take in part of that weight.", "These states are calculated without spin–orbit coupling, which would split Pb 6p.", "The remaining notes are on the crystal's structure and ground state.", "The measured crystal that matches it was made under high pressure, and may be only metastable at normal pressure.", "r²SCAN+U can choose the wrong magnetic order, or give one to a crystal that really has none.", "A U can give moments to a compound with one d electron that really has none, as it does the metal SrVO₃, and VO₂, whose ions really pair."], "caution": "The crystal's structure or ground state is in some doubt; see the notes after the results.", "values": {"filled_shells": {"Pb 6s": {"electrons_per_atom": 1.8, "centre_eV": -6.19, "lower_mark_eV": -8.2, "upper_mark_eV": -1.6}, "Pb 6p": {"electrons_per_atom": 1.0, "centre_eV": -4.09, "lower_mark_eV": -5.8, "upper_mark_eV": -1.1}, "V 3d": {"electrons_per_atom": 3.0, "centre_eV": -3.59, "lower_mark_eV": -5.7, "upper_mark_eV": -0.2}, "O 2p": {"electrons_per_atom": 4.9, "centre_eV": -3.93, "lower_mark_eV": -6.0, "upper_mark_eV": -1.9}}, "shares_within_0.3_eV_of_the_valence_band_top_percent": {"V 3d": 65, "O 2p": 25, "Pb 6p": 7, "Pb 6s": 2, "the rest": 1}, "shares_within_0.3_eV_of_the_conduction_band_bottom_percent": {"V 3d": 75, "O 2p": 16, "Pb 6p": 5, "the rest": 4}, "shares_of_the_highest_filled_state_percent": {"V 3d": 67, "O 2p": 28, "Pb 6p": 4, "the rest": 1}, "shares_of_the_lowest_empty_state_percent": {"V 3d": 76, "Pb 6p": 12, "O 2p": 11, "the rest": 1}}, "structure": {"cell": {"a": 3.79, "c": 4.771}, "sites": [["Pb", "1a", 0, 0, 0], ["V", "1b", 0.5, 0.5, 0.4317], ["O", "1b", 0.5, 0.5, 0.7766], ["O", "2c", 0.5, 0, 0.3068]], "relaxed_in": "r²SCAN+U (U = 1 eV on V)", "starting_structure": "a measured one from the Crystallography Open Database"}, "ground_state": {"method": "r²SCAN+U", "program": "our DFT code", "energy_above_hull_meV_per_atom": 15, "magnetic_order": "antiferromagnetic"}, "notes_on_the_results": {"notes": ["The remaining notes are on the crystal's structure and ground state.", "The electrons with a U may settle in several states, and this is the lowest that a search found in this cell."]}, "run_times": {"this_property": ["Our DFT code, r²SCAN+U single point with density of states (10 atoms, 6×6×6 k-mesh, 12×12×12 k-mesh for the density of states, spin-polarised): 18 s on 16 vCPUs (AMD EPYC)."]}}